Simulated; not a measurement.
{"material": "amorphous Ga₈₉Sn₁₁ oxide", "family": "amorphous oxide semiconductors", "design": {"base": "Ga", "second": "Sn", "second_percent": 11, "third": null, "third_percent": 0, "fourth": null, "fourth_percent": 0}, "nominal_atomic_percent": {"Ga": 34.83, "O": 60.86, "Sn": 4.31}, "method": "One cell of this glass, which learned potentials quenched from the melt and DFT then relaxed. One cell's values scatter about the glass's. Springs kept the hot anions from pairing. So fast a quench leaves more disorder than a real glass has, and the composition may really crystallise or unmix. VASP then calculated the cells in r²SCAN+rVV10 at one k-point, without spin. A learned potential proposes how the ions follow a strain or a field, and directions in which it slides are pinned. That can leave one cell's modulus a fifth too high. The moduli are Voigt's averages, an upper bound. Neighbours are counted within 1.32 times the cation's usual distance to its three nearest anions, and their means are over the cations. The mean bond length averages each kind of bond's median. The formation energy is from the elements' crystals and molecules, with no correction. The electrons' responses are plain r²SCAN's. The spectrum is of independent electrons on a finer mesh, with the empty bands raised by HSE06's shift. Tauc's line is fitted where α is 30,000 to 200,000 per cm, and no gap is given where it ends well below the cells' lowest transitions. The index is at 633 nm, from ε∞ in a finite field, with that spectrum's dispersion.", "check_against_measurements": {"summary": "Against measurements on dense films and bulk glasses of oxides and oxynitrides, this method's mean error, and its root-mean-square error in a change, were: density 1% low and 5% (45 cases); Young's modulus 18% low and 21% (29 cases); index 1% high and 3% (34 cases); dielectric constant κ 3% low and 37% (76 cases); Tauc gap 13% low and 23% (31 cases, and 1 with no value). Over amorphous materials of all sorts, they were 1% high and 2% for 50 bond lengths, and 1% high and 13% for 53 coordination numbers. No formation energy or thermal conductivity was compared.", "properties": {"density": {"bar": "met", "least_change_taken_as_resolved": "12%"}, "Young's modulus": {"bar": "missed, with an error in a change of 21% (23% among films), against a bar of 11% and 64% for predicting no change", "least_change_taken_as_resolved": "26%"}, "refractive index": {"bar": "missed, with an error in a change of 4.1% among films, against a bar of 3.5% and 19% for predicting no change", "least_change_taken_as_resolved": "7%"}, "dielectric constant κ": {"bar": "missed, with an error in a change of 37% (45% among films), against a bar of 15% and 90% for predicting no change", "least_change_taken_as_resolved": "57%"}, "mean bond length": {"bar": "missed, with an error in a change of 2.7% among films, against a bar of 2% and 22% for predicting no change", "least_change_taken_as_resolved": "4%"}, "mean coordination number": {"bar": "missed, with an error in a change of 13% (15% among films), against a bar of 10% and 69% for predicting no change", "least_change_taken_as_resolved": "17%"}}}, "atoms_in_the_cell": {"Ga": 34, "O": 59, "Sn": 4}, "density_g_per_cm3": 5.501, "youngs_modulus_gpa": 125.929, "mean_coordination": 4.895, "mean_bond_length_angstrom": 1.924, "formation_energy_ev_per_atom": -1.981, "static_dielectric_constant": 11.573, "refractive_index": 1.922, "bulk_modulus_gpa": 114.299, "shear_modulus_gpa": 47.832, "electronic_dielectric_constant": 3.579, "hse06_gap_between_levels_at_gamma_ev": 3.383, "failures": [], "structure_from_the_learned_potential": {"cubic_cell_side_angstrom": 10.483, "positions_angstrom": {"Ga": [[3.189, 7.769, 8.885], [1.588, 0.53, 4.21], [6.848, 0.852, 7.654], [4.87, 4.908, 3.682], [6.667, 2.866, 5.164], [10.19, 0.671, 8.88], [0.118, 3.383, 10.25], [3.323, 0.899, 1.608], [1.359, 9.533, 6.921], [2.392, 8.249, 1.453], [9.689, 1.254, 6.094], [1.7, 4.811, 4.752], [1.042, 6.095, 7.169], [5.057, 9.406, 0.704], [8.253, 8.58, 4.153], [2.824, 4.752, 9.386], [9.164, 3.995, 4.032], [2.464, 4.081, 1.78], [7.331, 2.849, 9.907], [1.592, 2.596, 7.305], [0.065, 8.018, 9.545], [8.995, 3.8, 6.964], [7.147, 3.301, 2.12], [0.263, 0.212, 1.252], [9.021, 0.892, 3.259], [0.811, 7.709, 4.146], [4.889, 3.366, 7.755], [8.619, 8.703, 7.046], [3.466, 0.52, 8.626], [5.139, 9.049, 6.747], [6.629, 7.846, 9.184], [8.015, 0.095, 0.307], [5.259, 7.683, 3.453], [8.631, 5.736, 9.153]], "O": [[3.406, 2.23, 7.796], [5.46, 4.067, 6.163], [8.873, 3.927, 9.834], [5.834, 3.412, 3.473], [10.227, 2.263, 7.774], [1.875, 4.222, 6.435], [4.127, 8.475, 2.099], [7.605, 1.834, 0.962], [0.046, 1.595, 0.058], [8.208, 0.851, 9.084], [10.045, 9.67, 10.137], [6.159, 2.356, 8.601], [7.076, 9.676, 6.833], [0.724, 4.402, 1.199], [1.49, 6.566, 5.407], [8.084, 2.403, 3.591], [3.205, 8.896, 7.433], [6.723, 9.29, 10.435], [8.985, 10.197, 1.857], [9.866, 6.555, 0.026], [2.857, 2.515, 1.049], [1.439, 7.074, 2.482], [5.106, 0.004, 7.941], [2.509, 6.178, 8.286], [9.975, 5.283, 7.703], [8.944, 10.285, 4.715], [6.2, 3.864, 0.626], [3.268, 5.339, 0.633], [7.524, 4.9, 7.807], [5.794, 7.391, 7.486], [3.042, 4.515, 3.508], [4.619, 8.975, 4.931], [3.742, 10.465, 10.394], [5.327, 6.338, 4.796], [0.35, 1.244, 3.007], [6.662, 8.906, 3.31], [7.841, 4.55, 5.252], [9.861, 10.118, 7.166], [8.475, 7.743, 8.611], [5.784, 1.245, 5.327], [1.309, 9.276, 4.954], [0.539, 7.919, 7.711], [9.594, 7.582, 3.315], [4.623, 4.707, 8.992], [5.205, 0.44, 1.944], [1.891, 8.008, 10.2], [7.908, 2.09, 6.547], [9.974, 3.063, 5.422], [4.729, 7.66, 9.98], [3.254, 0.923, 3.579], [1.235, 1.139, 5.924], [1.608, 0.275, 8.39], [1.86, 9.999, 1.799], [8.153, 7.474, 5.691], [8.507, 4.7, 2.367], [7.039, 6.327, 10.156], [5.365, 6.106, 2.304], [1.5, 3.602, 9.071], [0.213, 4.977, 3.697]], "Sn": [[6.674, 5.917, 6.285], [5.123, 0.138, 3.907], [10.101, 5.962, 1.961], [5.297, 5.613, 0.314]]}}, "structure_relaxed_by_dft": {"cubic_cell_side_angstrom": 10.458, "positions_angstrom": {"Ga": [[3.175, 7.787, 8.86], [1.582, 0.523, 4.171], [6.832, 0.839, 7.618], [4.851, 4.888, 3.707], [6.646, 2.855, 5.153], [10.164, 0.685, 8.858], [0.122, 3.377, 10.228], [3.326, 0.918, 1.606], [1.34, 9.549, 6.878], [2.391, 8.224, 1.441], [9.66, 1.252, 6.058], [1.677, 4.768, 4.758], [1.044, 6.086, 7.144], [5.052, 9.388, 0.701], [8.242, 8.578, 4.138], [2.815, 4.758, 9.368], [9.136, 3.987, 4.013], [2.454, 4.095, 1.78], [7.343, 2.771, 9.873], [1.602, 2.565, 7.297], [0.035, 8.004, 9.5], [8.985, 3.787, 6.958], [7.116, 3.272, 2.107], [0.267, 0.212, 1.267], [8.988, 0.901, 3.237], [0.813, 7.672, 4.118], [4.875, 3.366, 7.73], [8.616, 8.668, 7.017], [3.469, 0.488, 8.601], [5.146, 9.028, 6.72], [6.601, 7.83, 9.169], [8.045, 0.04, 0.309], [5.248, 7.669, 3.443], [8.601, 5.714, 9.141]], "O": [[3.426, 2.181, 7.735], [5.435, 4.076, 6.126], [8.85, 3.903, 9.808], [5.79, 3.371, 3.46], [10.193, 2.278, 7.753], [1.873, 4.212, 6.452], [4.122, 8.444, 2.094], [7.634, 1.788, 0.996], [0.051, 1.589, 0.07], [8.175, 0.877, 9.066], [9.971, 9.653, 10.123], [6.134, 2.34, 8.565], [7.076, 9.649, 6.747], [0.71, 4.407, 1.199], [1.513, 6.547, 5.385], [8.04, 2.396, 3.611], [3.189, 8.938, 7.41], [6.729, 9.248, 10.432], [8.979, 10.114, 1.897], [9.836, 6.542, 0.024], [2.874, 2.538, 1.034], [1.434, 7.036, 2.451], [5.152, 10.388, 8.017], [2.502, 6.191, 8.271], [9.948, 5.283, 7.694], [8.939, 10.282, 4.714], [6.18, 3.809, 0.599], [3.259, 5.365, 0.637], [7.493, 4.885, 7.79], [5.787, 7.37, 7.463], [3.028, 4.496, 3.514], [4.589, 8.965, 4.915], [3.706, 10.432, 10.386], [5.319, 6.34, 4.796], [0.341, 1.29, 2.992], [6.644, 8.916, 3.31], [7.823, 4.545, 5.236], [9.823, 10.112, 7.163], [8.454, 7.728, 8.597], [5.743, 1.239, 5.37], [1.29, 9.25, 4.917], [0.514, 7.919, 7.658], [9.56, 7.562, 3.285], [4.615, 4.712, 8.966], [5.21, 0.453, 1.942], [1.857, 8.051, 10.158], [7.894, 2.094, 6.525], [9.978, 3.064, 5.396], [4.714, 7.657, 9.953], [3.262, 0.952, 3.583], [1.24, 1.113, 5.909], [1.587, 0.304, 8.38], [1.854, 9.972, 1.853], [8.15, 7.433, 5.662], [8.465, 4.689, 2.348], [7.027, 6.311, 10.154], [5.371, 6.068, 2.306], [1.521, 3.57, 9.055], [0.2, 4.988, 3.69]], "Sn": [[6.669, 5.909, 6.266], [5.12, 0.156, 3.907], [10.055, 5.956, 1.953], [5.297, 5.574, 0.323]]}}, "run_times": ["melt and quench on the learned potential PET-MAD-S 1.6, 6 runs (97 to 102 atoms): 1,777 to 3,747 s each on 16 vCPUs (AMD EPYC, Intel Xeon).", "r²SCAN+rVV10 relaxation in VASP, 6 runs (97 to 102 atoms): 686 to 1,814 s each on 16 vCPUs (AMD EPYC, Intel Xeon).", "r²SCAN response to a field in VASP, 4 runs (97 to 102 atoms): 1,271 to 2,973 s each on 16 vCPUs (AMD EPYC, Intel Xeon).", "r²SCAN+rVV10 force constants in VASP, 4 runs (97 to 102 atoms): 1,027 to 1,930 s each on 16 vCPUs (AMD EPYC, Intel Xeon).", "r²SCAN+rVV10 elastic constants in VASP, 5 runs (97 to 100 atoms): 1,556 to 2,933 s each on 16 vCPUs (AMD EPYC, Intel Xeon).", "HSE06 levels in VASP, 4 runs (97 to 102 atoms): 233 to 294 s each on 16 vCPUs (AMD EPYC, Intel Xeon).", "r²SCAN optical spectrum in VASP, 4 runs (97 to 102 atoms): 1,084 to 2,565 s each on 16 vCPUs (AMD EPYC, Intel Xeon).", "r²SCAN+rVV10 elastic constants in VASP, with no result: 3,335 s on 16 vCPUs (AMD EPYC)."]}